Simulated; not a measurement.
{"formula": "AuAsOS", "space_group": "P2_1", "property": "point defect", "of": {"defect": "Se on As's site", "site": ["As", "2a", 0.452, 0.3899, 0.7046]}, "method": {"name": "r²SCAN supercell at one k-point, searched from several starting structures in PBEsol, relaxed in VASP, given its energies by single points in our DFT code, corrected for its size, and set against HSE06's band edges", "program": "VASP 6.6.1 for the supercells' structures, with our DFT code for their energies, our DFT code for the band edges and the permittivity, and pydefect 0.10.1 for the correction", "known_error": "Twenty donors' levels were 0.15 eV from measured ones on average, but the seven deeper than 0.1 eV were 0.4 off and the worst 1.4, and localised holes were up to 0.8 eV too deep; formation energies were 0.5 eV off for Schottky and Frenkel pairs, nearly all in halides, and a like calculation of neutral oxygen vacancies was 0.8 eV off. All those tests but the oxygen vacancies' had VASP's energies for the supercells, and not our DFT code's. The cells weren't relaxed again in our DFT code, which would usually change the energies only slightly."}, "notes": ["Charges from +1 to −1 were calculated, in a supercell of 64 atoms whose images lie 11.3 Å apart. There, at one mean-value k-point, away from Γ, VASP relaxed twelve defect structures with PBEsol, and then, with r²SCAN, the best at each charge that the defect held. A relaxation stops, often at its first step in the second functional, once it is predicted to gain under 4 meV more in the first or 8 meV in the second, and that gain is counted. One that runs out of steps may have up to 50 meV left. The size correction (after Kumagai and Oba) uses a static permittivity of 6.1 to 8.6 by axis. Of two sites it is on the one that is lowest at a charge of +1, by 0.39 eV in PBEsol. Its other charges were started only there, and on another site its levels may differ.", "The remaining notes are on the crystal's structure and ground state.", "In our tests on compounds of Rh, Ir, Pd, Pt or Au with oxygen or a halogen, the gap in r²SCAN was typically 30 to 50% narrower than HSE06's, which may itself be too wide.", "With spin–orbit coupling a gap in r²SCAN is usually too narrow, so it needn't be nearer the real one than the gap without."], "caution": "Some of these results are doubtful; see the notes after them.", "structure": {"cell": {"a": 6.607, "b": 4.559, "c": 12.325, "beta": 98.16}, "sites": [["Au", "2a", 0.0544, 0, 0.1866], ["Au", "2a", 0.3406, 0.2102, -0.0003], ["As", "2a", 0.0335, 0.7502, 0.5926], ["As", "2a", 0.452, 0.3899, 0.7046], ["O", "2a", 0.0804, -0.077, 0.466], ["O", "2a", 0.2971, 0.6286, 0.6151], ["S", "2a", 0.2229, 0.2003, 0.8141], ["S", "2a", 0.3598, 0.2465, 0.1874]], "relaxed_in": "r²SCAN", "starting_structure": "a calculated one from the Open Quantum Materials Database"}, "values": {"host_band_gap_eV": 2.87, "stable_charges": [1, 0, -1], "transition_levels": [{"charges": "+1/0", "above_valence_band_eV": null, "below_conduction_band_eV": null}, {"charges": "0/-1", "above_valence_band_eV": 1.52, "below_conduction_band_eV": 1.35, "kind": "hole localised at the defect"}], "formation_energy_with_fermi_level_at_valence_band_top_eV": {"+1": 0.85, "0": 1.56, "-1": 3.08}, "formation_energy_with_fermi_level_in_mid_gap_eV": 1.56, "growth_for_these_energies": {"favours_the_defect": "most", "chemical_potentials_from_elements_at_0_K_eV": {"Se": -0.13, "As": -0.24}, "in_equilibrium_with": ["the phases into which the crystal would decompose, in its place", "solid AuS from our own calculations", "solid Au₂AsS₂ from our own calculations", "solid As₂S₃ from the Materials Project", "solid AuSe from the Materials Project"]}, "unpaired_electrons": {"+1": 0, "0": 1, "-1": 0}}, "ground_state": {"method": "r²SCAN", "program": "our DFT code", "energy_above_hull_meV_per_atom": 65, "magnetic_order": "none"}, "notes_on_the_results": {"notes": ["Aligned by the mean electrostatic potential, HSE06's valence-band top lies 0.32 eV below r²SCAN's, and its conduction-band bottom 0.25 eV above r²SCAN's, whose gap is 2.29 eV with the supercell's settings. These values leave out spin–orbit coupling, which narrows the ground state's gap by 0.14 eV. Unless it is said below, a deep level stays put while those edges move, so its depth changes by that edge's shift.", "The formation energies and levels are from single points in our DFT code with r²SCAN, at the same k-point, on the structures that VASP relaxed: the perfect cell's and the defect's at charges of +1, 0 and −1, and also as the trapped hole distorts it. The elements' energies are our DFT code's too, as the chemical potentials are. The structures, the spins, the orbitals that decide which states count and the relaxation that follows a capture are VASP's. So are r²SCAN's own gap and band edges above.", "The level (+1/0) isn't settled, since if the localised hole comes out too deep, it comes out too near the valence band. The crossing (+1/−1) doesn't depend on that, and lies 1.11 eV above the valence-band top. At the level (0/−1) the hole is localised on and around one Se (one with 1 O and 2 S neighbours). Its energy is taken from the orbital that it empties, in the distorted cell with that orbital filled, since r²SCAN would spread it out, and moves with the valence-band top from r²SCAN to HSE06. In our tests holes that spread this far over their neighbours came out 0.2 to 0.3 eV too deep in a cell of the usual size.", "At a charge of +1, it has 1 O at 1.73 Å and 2 S at 2.30 Å, where As had 1 O at 1.77 Å and 2 S at 2.34 Å. At a charge of −1, it has 1 O at 1.84 Å and 2 S at 2.50 to 2.60 Å, where As had 1 O at 1.77 Å and 2 S at 2.34 Å, and lies 1.2 Å off the site, and one S atom has moved 0.9 Å away from the defect's site. At a charge of 0 the defect has the localised hole. 38% of its orbital is on one Se, with 30% in all on two S and 6% on one O nearby. The Se's bond to O, of 1.84 Å, shortens by 0.07 Å, and its 2 bonds to S, of 2.50 to 2.60 Å, shorten by between 0.03 and 0.09 Å. The Se moves 0.43 Å out of the plane of those three.", "These energies put the crystal 65 meV per atom above its competing phases of other formulas, so it is taken as level with them, which narrows the chemical potentials' range or fixes them.", "The following capture's numbers are only for information, and aren't settled, since the carrier is loosely trapped, and in GaN such a one's emission came out 0.8 eV too low. At a charge of 0 the defect can capture an electron from the conduction-band bottom, which frees 1.35 eV. The atoms then move, by 6.4 amu^½ Å in mass-weighted distance, and give 0.51 eV to phonons, so the emission peaks at 0.84 eV. Of that relaxation, 0.07 eV is the correction for the cell's size, mostly for the ions' polarisation beyond it. The motion and its forces are only those within the cell. By the forces that set off that motion, the phonons' mean energy is 34 meV, and so the Huang–Rhys factor is 15. That makes the band 0.31 eV wide at half its height in the cold, and 0.41 eV at 300 K. The two states' parabolas cross 0.35 eV up, which is the classical barrier to capture without light. Any error in HSE06's gap passes into these energies.", "At a charge of −1 at least one starting structure didn't settle, or rearranged the whole cell, and is left out.", "These numbers aren't settled, and are only for information. Counted from the valence-band top, the runs put the level (+1/0) at 0.71 eV.", "O₂ is taken as no richer than at 1000 K and 1 bar, and all else is at 0 K. No growth is in equilibrium with so unstable a crystal. Its own atoms' chemical potentials are on average 0.07 eV higher than those that are used, and one element's may be many times that, which would shift the formation energies, but not the levels.", "Only the nearest neighbours are listed, so longer bonds may be left out. HSE06 often makes so wide a gap too narrow, by a few tenths of an eV or, in the widest, by over 2 eV, so levels may lie further from one edge or both than is given, and one just inside the true gap may be missed. The edges' error also passes into the formation energies of charged states, and of those with a shallow or localised carrier.", "The remaining notes are on the crystal's structure and ground state.", "The crystal's relaxation moved far from the starting structure."]}, "run_times": {"this_property": ["Our DFT code, r²SCAN single point (16 atoms, 32 k-points): 29 s on 4 vCPUs (Intel Xeon).", "Our DFT code, HSE06 single point with band energies (16 atoms, 32 k-points, bands at 6 k-points): 2.5 min on 16 vCPUs (AMD EPYC).", "Our DFT code, r²SCAN single point with band energies (16 atoms, 70 k-points, bands at 4 k-points): 69 s on 4 vCPUs (Intel Xeon).", "Our DFT code, r²SCAN DFPT Γ-point phonons, permittivity and Born charges with their ground state (16 atoms, 40 k-points, further k-points of its own for the field's response): 53 s on 16 vCPUs (AMD EPYC).", "pydefect, finite-size charge corrections, 20 runs: 1 to 4 s each on 4 vCPUs, summing to 51 s.", "Our DFT code, r²SCAN single point, 5 runs (64 atoms, 1 k-point): from 29 s (charged cell) to 59 s (spin-polarised) on 4 vCPUs (Intel Xeon), summing to 3.0 min.", "Our DFT code, r²SCAN single point with band energies (16 atoms, 70 k-points, bands at 14 k-points): 31 s on 4 vCPUs (Intel Xeon).", "Its runs, timed or not, include those on the perfect crystal, and any on an element, but not those behind its hull of competing phases."]}}